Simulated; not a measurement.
{"title": "A matched pair for the selective deposition of HfO₂: Hf(MeCp)₂Me(OMe), with butanal as the inhibitor, on W(110) and on SiO₂", "precursor": "Hf(MeCp)₂Me(OMe) [methoxo(methyl)bis(methylcyclopentadienyl)hafnium]", "inhibitor": "butanal", "co-reactant": "H₂O [water]", "series": ["Selective deposition: each precursor, after butanal, on two surfaces. The first is bare W(110), and the second is amorphous SiO₂ with 4.1 OH per nm²", "Selective deposition: Hf(MeCp)₂Me(OMe) [methoxo(methyl)bis(methylcyclopentadienyl)hafnium], after each inhibitor, on two surfaces. The first is bare W(110), and the second is amorphous SiO₂ with 4.1 OH per nm²"], "method": "Plane-wave PAW DFT, on periodic slabs. Learned potentials quenched any glass and proposed the poses and paths, and r²SCAN+rVV10 refined the lowest, so it gives the structures, bond lengths and charges. The other functionals' energies are single points on those structures, with hybrids only where the slab has a gap. A lower pose or path may exist, and only a few sorts of first reaction were searched. On a layer those were up to three sorts at what is left of the surface, and one attack on the inhibitor.", "known_errors": "Such calculations failed our test of whether they predict a measured selectivity. A kinetic rule, which we fixed beforehand, turned their energies into a call of growth on one surface, on the other, or with no selectivity. It was right for 22 of 50 published cases (44%), where always saying “no selectivity” is right for 25. Of the 25 selective cases it got 6 and had 3 backwards, and it called 9 of the other 25 selective. Where all the functionals agreed it was right for 19 of 38. On 24 further cases it got 11, as does that same guess. This tests the slabs, the energies and that rule together, and says nothing of any one energy's accuracy. The simpler comparisons of rates that are given here weren't tested themselves, and neither they nor the methods' agreement should be read as a forecast of whether or where a film grows. Each surface is one small, ideal patch, which is taken to stay as it is. A rate is that of the most reactive site that was found, however scarce, so a face with few such sites can seem as reactive as one with many. Steps, grain boundaries, dirt, later reactions, the precursor's decomposition in the gas and the growth of nuclei are left out, so a ratio of first steps' rates isn't a film's selectivity. This method's transition states missed our check against measurements: r²SCAN+rVV10 put 18 of 19, mostly of small molecules on silicon and metals, lower against the gas than experiments do, and was off by 0.38 eV on average (76% of their mean size, or 3.7 decades in a rate at 250 °C), and rev-vdW-DF2 by 0.30 eV (59%). A second check judged r²SCAN+rVV10's mean errors by pass marks that we fixed beforehand. Its measurements are mostly of small molecules, and its desorptions mostly of weakly bound ones, near 200 K. The 55 free-energy barriers to desorption from metals were 22% off, mostly too high, which passes, but is no better than guessing one value for all (rev-vdW-DF2 was 30% off, mostly too low, and misses). Without Au and Ag r²SCAN+rVV10's error is 32%, which would miss. The 31 on bare oxides and graphite were 18% off, which passes (rev-vdW-DF2 was 29% off, and misses). The 20 prefactors of desorption were 1.5 decades off, mostly too high, which only just passes, but is no better than guessing one value for all. The 16 free-energy barriers to a first reaction on metals were 26% off, mostly too low, which misses (rev-vdW-DF2 was 26% off, mostly too low, and misses). The 14 free-energy barriers to a layer's decomposition on metals were 51% off, mostly too high, which misses, and is no better than guessing one value for all (rev-vdW-DF2 was 50% off, and misses). The worst was four times too high, in a perfect layer that left its fragments no free site, and 3 more layers gave no value. The 10 chances that a precursor reacts at a collision were 4.2 decades off, too high in 8, which misses, and is no better than guessing one value for all (rev-vdW-DF2 was 4.0 decades off, too high in 8, and misses). About half of those references are our estimates from the dose that saturates a face, whereas the calculation is for its best site. The 12 chances that H₂ or CH₄ reacts at a collision with a metal were 1.6 decades off, too high in 12, which passes (rev-vdW-DF2 was 1.0 decades off, too high in 10, and passes). The 43 full layers' densities were 27% off, which misses. On metals the outcome was right for 42 of 43 molecules that react on heating, and 18 of 27 that leave whole, which misses. Another 5 of its slowest cases hadn't ended. No rate was checked for a precursor of Mo, Ru or Hf, on a native oxide, or for any precursor on a layer. The SiO₂ slab isn't in its lowest form. The values here count from the slab as it was prepared, unless they say otherwise.", "definitions": "Energies are electronic ones, in eV, with no zero-point term. A binding energy, a top and a reaction energy count from the surface and the molecule apart, and are negative where they lie lower. A reaction's top is its highest saddle, or what stands in for one, and its products may lie higher still. Its barrier is that top above the whole molecule's bound state, as it's given. No barrier was searched between that state and the gas or a path's start, so the desorption barrier is taken as the binding's size. A reaction's values are those of the site where its path was followed, and its product may lie lower at another. A table of the fastest reaction's rates takes each method's own fastest at each temperature. But on a layer each reaction's way in from the gas was followed too, and gives the top where it's the harder step. A layer's loss counts from the intact layer, with any co-reactant apart. It's that of one of the better-held molecules, so a weaker one may go sooner, and the last ones later. A method that has no value for it is given r²SCAN+rVV10's in the fates. Those and the uptakes are a freshly dosed layer's, before any co-reactant. A star marks what is bound to the surface, and ·H a molecule or ligand that has taken up a hydrogen.", "rates": {"about": "Rates are by transition-state theory, from each named method's energies on r²SCAN+rVV10's structures, with a value for each temperature. The spread is the range of the methods' logarithms. rev-vdW-DF2 and optB88-vdW are close kin, so their agreement shows little. Gases are ideal, with their translation, rigid rotation, symmetry number and spin. Calculated vibrations are r²SCAN+rVV10's harmonic ones, of the whole molecule and of the surface's light atoms that it engages. A small imaginary one counts as real, and any under 50 cm⁻¹ is raised to that. Estimated vibrations come from a rule of ours, which turns a gas's rigid motions into soft vibrations and is fitted to calculated ones, so their prefactors are only typical ones. On 919 calculated states, most of them outside that fit, it misses the free energy's thermal part by 12% on average (about 13-fold in a rate at 280 °C), and by far more with bulky ligands, so it's shifted to match a like calculated state where there is one. For a bulky precursor that is bonded or reacting on an insulator's layer, that shift instead comes from fits of ours to how tightly its structure is held, made on about 4,000 calculated states. With each face left out in turn, they miss those states' thermal part by 5% on average (about threefold in a rate at 250 °C). They're less sure in the most crowded states, and at a top that is no saddle. On a conductor's layer the same fits are used, and are less sure, since they were made on insulators. They're corrected there by half of their mean miss on the clean face, for that precursor or else for others. Every site is taken to cover 0.2 nm², to match the calculated one, to ignore its neighbours and to trap each molecule that strikes it while it's empty. Desorption follows from that by detailed balance. “At once” marks a constant over kT/h, about 10¹³ s⁻¹, where this theory fails and no spread is given. A reaction's rate is how fast an unreacted site is converted for good, if that were its only reaction. A product can fall back until its by-product leaves, or until a further step uses it up, which is assumed to take a second. Only the time that a site spends unreacted is counted, so a rate can exceed that step's. A layer's group that leaves as a molecule counts as lost only once it's in the gas. An H atom that splits off an arriving molecule on a metal is assumed not to return. The rate includes the wait for a molecule, so it can't exceed the collisions, and methods that all reach that limit may still differ on the barrier. Tunnelling, other conformers and a weakly bound molecule's free gliding are left out, so the spread isn't the whole error. These are single steps on an ideal face, and not rates of growth.", "celsius": [150, 250, 350], "pressures_Pa": {"precursor": 10, "inhibitor": 100, "co-reactant": 100}}, "surfaces": {"W(110)": {"is": "bare W(110)", "work_function_eV": {"r²SCAN+rVV10": 4.99}}, "SiO₂": {"is": "amorphous SiO₂ with 4.1 OH per nm²", "note": "This is one patch of 1.5 nm² of one glass, whose sites differ from each other and from other patches'. It has strained small rings, and hollows about 5 Å deep.", "its_form_here": "These are the values of another form of the surface, 0.02 eV below the prepared one in r²SCAN+rVV10, to which it relaxed once a molecule was taken off.", "slab's_band_edges_from_the_vacuum_eV": {"r²SCAN+rVV10": {"highest_filled": -7.93, "lowest_empty": -1.73}, "HSE06-D3(BJ)": {"highest_filled": -8.87, "lowest_empty": -1.54}}}}, "precursor_on_the_clean_surfaces": {"SiO₂": {"cell": "1.45 nm², 101 atoms before the gas, 1×1 k-points and 540 eV", "whole_molecule": {"held_by": "1 hydrogen bond between its O and the face's H", "shortest_distances_Å": {"its O to the face's H": 1.56}, "its_most_stretched_bond": "Hf–O, by 4%", "bader_charge_of_the_bound_molecule_e": 0.09, "binding_energy_eV": {"r²SCAN+rVV10": -1.55, "rev-vdW-DF2": -1.45, "optB88-vdW": -1.84, "HSE06-D3(BJ)": -1.7, "ωB97M-V": -1.61, "spread": "0.39 eV (25%)"}, "vibrations": "calculated", "desorption": {"log10_prefactor_per_second_at_250_C": 20.0, "log10_rate_constant_per_second": {"r²SCAN+rVV10": [2.6, 6.0, 8.2], "rev-vdW-DF2": [3.8, 6.9, 9.0], "optB88-vdW": [-0.9, 3.1, 5.8], "HSE06-D3(BJ)": [0.8, 4.5, 6.9], "ωB97M-V": [1.9, 5.4, 7.7], "spread": [4.7, 3.8, 3.2]}}}, "fastest_reaction_by_r²SCAN+rVV10_at_250_C": {"equation": "O–H* + Hf(MeCp)₂Me(OMe) → O–Hf(MeCp)₂(OMe)* + CH₄", "doubts": ["Some of these results are doubtful; see the notes after them."], "sort": "exchange of its Me with the face's O–H", "lengths_at_its_top_Å": {"O–H, parting": 1.29, "Hf–C, parting": 2.41, "H–C, forming": 1.38, "Hf–O, forming": 3.57}, "reaction_energy_with_the_by_product_in_the_gas_eV": {"r²SCAN+rVV10": -2.88, "rev-vdW-DF2": -2.74, "optB88-vdW": -3.15, "HSE06-D3(BJ)": -2.94, "ωB97M-V": -2.95, "spread": "0.41 eV (14%)"}, "desorption_barrier_of_the_by_product_eV": "The products lie under 0.1 eV higher apart than where the path ended, which may be a strained state.", "vibrations": "calculated and estimated", "log10_prefactor_per_second_at_250_C": 12.4, "notes_on_the_results": {"doubts": ["Another proposed path, which might be lower, came to nothing in DFT."]}}, "other_reactions": [{"equation": "O–H* + Hf(MeCp)₂Me(OMe) → O–Hf(MeCp)₂Me* + MeOH", "r²SCAN+rVV10": {"reaction_energy_with_the_by_product_in_the_gas_eV": -1.07}}]}}, "inhibitor_on_the_clean_surfaces": {"W(110)": {"whole_molecule": {"held_by": "2 bonds between its O and the face's W and 4 bonds between its C and the face's W", "shortest_distances_Å": {"its O to the face's W": 2.07, "its C to the face's W": 2.24}, "its_most_stretched_bond": "C–O, by 20%", "bader_charge_of_the_bound_molecule_e": -1.05, "binding_energy_eV": {"r²SCAN+rVV10": -2.76, "rev-vdW-DF2": -2.35, "optB88-vdW": -2.26, "spread": "0.50 eV (18%)"}, "vibrations": "calculated", "desorption": {"log10_prefactor_per_second_at_250_C": 18.8, "log10_rate_constant_per_second": {"r²SCAN+rVV10": [-13.9, -7.7, -3.4], "rev-vdW-DF2": [-9.1, -3.8, -0.2], "optB88-vdW": [-8.0, -2.9, 0.6], "spread": [5.9, 4.8, 4.0]}}}, "fastest_reaction_by_r²SCAN+rVV10_at_250_C": {"equation": "butanal → C₄H₇O* + H*, by C–H scission", "doubts": ["Some of these results are doubtful; see the notes after them."], "sort": "scission of one of its C–H bonds", "lengths_at_its_top_Å": {"C–H, parting": 1.56}, "bader_charge_of_the_gas's_atoms_at_its_end_e": -1.64, "barrier_eV": {"r²SCAN+rVV10": 0.34, "rev-vdW-DF2": 0.33, "optB88-vdW": 0.36, "spread": "0.03 eV (9%)"}, "top_eV": {"r²SCAN+rVV10": -2.42, "rev-vdW-DF2": -2.02, "optB88-vdW": -1.9, "spread": "0.52 eV (21%)"}, "vibrations": "calculated", "log10_prefactor_per_second_at_250_C": 13.2, "notes_on_the_results": {"doubts": ["By r²SCAN+rVV10 at 250 °C its H could return within a second, so its rate holds only if that H is carried off.", "Its reaction energy is that of a lower form of the product, to which no way was calculated."]}}}, "SiO₂": {"cell": "1.45 nm², 101 atoms before the gas, 1×1 k-points and 540 eV", "whole_molecule": {"held_by": "2 hydrogen bonds between its O and the face's H", "shortest_distances_Å": {"its O to the face's H": 1.8}, "bader_charge_of_the_bound_molecule_e": 0.05, "binding_energy_eV": {"r²SCAN+rVV10": -1.19, "rev-vdW-DF2": -1.14, "optB88-vdW": -1.36, "HSE06-D3(BJ)": -1.23, "ωB97M-V": -1.19, "spread": "0.22 eV (18%)"}, "vibrations": "calculated", "desorption": {"log10_prefactor_per_second_at_250_C": 18.0, "log10_rate_constant_per_second": {"r²SCAN+rVV10": [5.1, 7.6, 9.2], "rev-vdW-DF2": [5.7, 8.1, 9.6], "optB88-vdW": [3.0, 5.9, 7.8], "HSE06-D3(BJ)": [4.6, 7.2, 8.9], "ωB97M-V": [5.1, 7.6, 9.2], "spread": [2.7, 2.2, 1.8]}}}, "fastest_reaction_by_r²SCAN+rVV10_at_250_C": {"equation": "O–H* + butanal → O–(butanal·H)*", "doubts": ["Some of these results are doubtful; see the notes after them."], "sort": "addition of the face's O–H across its C=O bond", "lengths_at_its_top_Å": {"O–H, parting": 1.63, "H–O, forming": 1.02, "C–O, forming": 2.07}, "bader_charge_of_the_gas's_atoms_at_its_end_e": -0.03, "barrier_eV": {"r²SCAN+rVV10": 1.19, "rev-vdW-DF2": 1.15, "optB88-vdW": 1.25, "HSE06-D3(BJ)": 1.35, "ωB97M-V": 1.41, "spread": "0.26 eV (22%)"}, "top_eV": {"r²SCAN+rVV10": 0.0, "rev-vdW-DF2": 0.01, "optB88-vdW": -0.12, "HSE06-D3(BJ)": 0.12, "ωB97M-V": 0.22, "spread": "0.34 eV"}, "vibrations": "calculated", "log10_prefactor_per_second_at_250_C": 12.4, "notes_on_the_results": {"doubts": ["By r²SCAN+rVV10 at 250 °C its product mostly falls back, so its rate rests on the assumed further step, and would be higher if that is quicker."]}}, "other_reactions": [{"equation": "butanal → C₄H₈O*, with new covalent bonds"}]}}, "inhibitor_layers": {"W(110)": {"form": "a layer of C₄H₇O from butanal, held by O–W and C–W bonds (butanal → C₄H₇O* + ½ H₂)", "height_Å": 5.2, "bonds_to_the_face": {"C–W": {"mean_Å": 2.38}, "O–W": {"for_each_molecule": 1.5, "mean_Å": 2.09}}, "share_of_the_face_hidden_from_above": 0.92, "widest_opening_from_above_Å": 1.2, "widest_opening_with_one_missing_Å": 2.7, "energy_of_adding_the_first_eV": {"r²SCAN+rVV10": -2.32, "rev-vdW-DF2": -2.05, "optB88-vdW": -1.98, "spread": "0.34 eV (15%)"}, "loss_by_H₂O": {"equation": "C₄H₇O* + H₂O → butanal + OH*", "doubts": ["Some of these results are doubtful; see the notes after them."], "top_eV": {"r²SCAN+rVV10": 0.64, "rev-vdW-DF2": 0.76, "optB88-vdW": 0.74, "spread": "0.12 eV (19%)"}, "reaction_energy_with_the_by_product_in_the_gas_eV": {"r²SCAN+rVV10": 1.0, "rev-vdW-DF2": 0.95, "optB88-vdW": 0.92, "spread": "0.08 eV (8%)"}, "vibrations": "calculated", "log10_rate_per_molecule_per_second": {"r²SCAN+rVV10": [-6.5, -5.0], "rev-vdW-DF2": [-7.9, -6.1, -4.9], "optB88-vdW": [-7.7, -4.8]}, "notes_on_the_results": {"doubts": ["A stretch of its way has no located saddle, and a higher one may lie there.", "The layer is crowded, in that its weakest molecule gains 0.4 eV less than a lone one in r²SCAN+rVV10. Any one molecule's loss can relieve that, so a fast loss may only thin the layer."]}}}, "SiO₂": {"no_layer": "No layer was built, since by r²SCAN+rVV10 the whole molecule leaves within a second even at 100 °C, and no reaction that was found would leave a lasting product within an hour at 1 kPa and up to 400 °C."}}, "precursor_on_a_full_layer": {"W(110)": {"whole_molecule": {"held_by": "no bond or hydrogen bond, going by distances", "shortest_distances_Å": {"its H to an inhibitor's H": 2.1}, "height_of_its_Hf_above_the_undisturbed_layer's_highest_heavy_atom_Å": 2.9, "bader_charge_of_the_bound_molecule_e": 0.01, "binding_energy_eV": {"r²SCAN+rVV10": -0.78, "rev-vdW-DF2": -0.62, "optB88-vdW": -0.95, "spread": "0.33 eV (42%)"}, "vibrations": "estimated", "desorption": {"log10_prefactor_per_second_at_250_C": 18.8, "log10_rate_constant_per_second": {"r²SCAN+rVV10": [10.8, 12.4, "at once"], "rev-vdW-DF2": [12.7, "at once", "at once"], "optB88-vdW": [8.8, 10.7, 12.0], "spread": [3.9, null, null]}}}, "fastest_reaction_by_r²SCAN+rVV10_at_250_C": {"equation": "Hf(MeCp)₂Me(OMe) → C₁₄H₁₉HfO* + H*, by C–H scission", "doubts": ["Some of these results are doubtful; see the notes after them."], "sort": "scission of one of its C–H bonds", "lengths_at_its_top_Å": {"C–H, parting": 2.03}, "barrier_eV": {"r²SCAN+rVV10": 1.99, "rev-vdW-DF2": 2.01, "optB88-vdW": 2.05, "spread": "0.06 eV (3%)"}, "top_eV": {"r²SCAN+rVV10": 1.22, "rev-vdW-DF2": 1.38, "optB88-vdW": 1.1, "spread": "0.28 eV (23%)"}, "reaction_energy_eV": {"r²SCAN+rVV10": 0.25, "rev-vdW-DF2": 0.51, "optB88-vdW": 0.21, "spread": "0.30 eV (120%)"}, "vibrations": "estimated", "log10_prefactor_per_second_at_250_C": 10.4, "notes_on_the_results": {"doubts": ["By r²SCAN+rVV10 at 250 °C its H could return within a second, so its rate holds only if that H is carried off.", "Its product has a HfC₁₄H₁₉O with no bond to the face or the layer. Whether that would stay wasn't calculated."]}}, "log10_rate_of_the_fastest_reaction_per_site_per_second": {"r²SCAN+rVV10": [-17.6, -15.1, -13.4], "rev-vdW-DF2": [-19.5, -16.7, -14.7], "optB88-vdW": [-16.2, -13.9, -12.4], "spread": [3.3, 2.8, 2.3]}, "other_reactions": [{"equation": "Hf(MeCp)₂Me(OMe) → Hf(MeCp)₂(OMe)* + Me*", "doubts": ["Some of these results are doubtful; see the notes after them."], "r²SCAN+rVV10": {"reaction_energy_eV": 1.2}, "notes_on_the_results": {"doubts": ["At 250 °C its product mostly falls back.", "Its saddle wasn't followed down to the reactants and the products."]}}]}}, "precursor_on_a_layer_with_one_molecule_missing": {"W(110)": {"whole_molecule": {"held_by": "no bond or hydrogen bond, going by distances", "shortest_distances_Å": {"its C to an inhibitor's H": 2.47}, "height_of_its_Hf_above_the_undisturbed_layer's_highest_heavy_atom_Å": 1.3, "bader_charge_of_the_bound_molecule_e": 0.01, "binding_energy_eV": {"r²SCAN+rVV10": -1.12, "rev-vdW-DF2": -0.95, "optB88-vdW": -1.31, "spread": "0.36 eV (32%)"}, "vibrations": "estimated", "desorption": {"log10_prefactor_per_second_at_250_C": 18.8, "log10_rate_constant_per_second": {"r²SCAN+rVV10": [6.7, 9.0, 10.6], "rev-vdW-DF2": [8.8, 10.7, 12.0], "optB88-vdW": [4.4, 7.2, 9.0], "spread": [4.4, 3.5, 3.0]}}}, "fastest_reaction_by_r²SCAN+rVV10_at_250_C": {"equation": "Hf(MeCp)₂Me(OMe) → C₁₄H₁₉HfO* + H*, by C–H scission", "doubts": ["Some of these results are doubtful; see the notes after them."], "sort": "scission of one of its C–H bonds", "lengths_at_its_top_Å": {"C–H, parting": 1.53}, "barrier_eV": {"r²SCAN+rVV10": 1.22, "rev-vdW-DF2": 1.28, "optB88-vdW": 1.4, "spread": "0.18 eV (15%)"}, "top_eV": {"r²SCAN+rVV10": 0.09, "rev-vdW-DF2": 0.34, "optB88-vdW": 0.09, "spread": "0.25 eV"}, "reaction_energy_eV": {"r²SCAN+rVV10": -0.64, "rev-vdW-DF2": -0.25, "optB88-vdW": -0.51, "spread": "0.39 eV (61%)"}, "vibrations": "estimated", "log10_prefactor_per_second_at_250_C": 10.4, "notes_on_the_results": {"doubts": ["By r²SCAN+rVV10 at 250 °C its H could return within a second, so its rate holds only if that H is carried off."]}}, "log10_rate_of_the_fastest_reaction_per_site_per_second": {"r²SCAN+rVV10": [-4.3, -4.3, -4.3], "rev-vdW-DF2": [-7.2, -6.7, -6.3], "optB88-vdW": [-4.4, -4.3, -4.3], "spread": [2.9, 2.4, 2.0]}}}, "comparison": {"about": "These are calculated steps on ideal slabs, and no forecast of whether or where a film grows, even where the methods agree. A rule that we built on such steps called 22 of 50 published cases of selective deposition rightly (44%), where always saying “no selectivity” gets 25. What follows comes from the same states as the rates above. The precursor's uptake is how often an empty site gains it for at least a second. Where the bound molecule stays that long, every collision is assumed to count, less any that a calculated saddle before that state turns back. Otherwise it's the collisions times the chance of its likeliest reaction that leaves its central atom there. It has a range where a product can fall back or carry that atom off, or where the whole molecule, if it ignored its neighbours, would fill most sites but leaves within a second, as the further step that uses that state up takes a second or no time. Where r²SCAN+rVV10 has a by-product leave within that second, its calculated exit is the further step, and gives no range. By our own criterion the inhibitor stays where a lone molecule takes the layer's form within 100 s at 100 Pa, and then can't return to the gas within a second. A form that loses an H to a metal, or an acidic one to a bare metallic nitride's N or a metal's adsorbed O (whose hop to the metal is assumed), stays instead unless it's over 0.2 eV uphill in free energy, with that H adsorbed or gone as H₂ at 0.1 Pa, and always where we lack the H's energy. The layer is then taken to be complete, unless heat removes one of its molecules, or takes one over the top of a scission on a metal (other than a β hydrogen's), within a second, which may only thin it, and the precursor then has no rate. Nor has it where a form that wouldn't last crosses such a top, or loses one of two fragments other than H, sooner than it returns to the gas. Otherwise, where no form stays the surface is taken to be clean, though a few molecules may still break there, and where only another form does, whose layer wasn't calculated, the precursor has no rate. A layer is full by our own cut-off on what a further molecule gains, and a missing molecule's site is as it was before the inhibitor came. Further bonds, cross-links and reactions of a molecule's leftover ligands are left out, and only a few sorts of loss were searched. A form that has given off a by-product is assumed not to return, though on a hydroxylated oxide it might, by taking a neighbouring OH's proton.", "the_inhibitor's_fate": {"W(110)": {"note": "These leave out its decomposition, which has no calculated rate.", "r²SCAN+rVV10": ["stays unless it decomposes", "stays unless it decomposes", "stays unless it decomposes"], "rev-vdW-DF2": ["stays unless it decomposes", "stays unless it decomposes", "stays unless it decomposes"], "optB88-vdW": ["stays unless it decomposes", "stays unless it decomposes", "stays unless it decomposes"]}, "SiO₂": {"r²SCAN+rVV10": ["reacts too slowly to stay", "reacts too slowly to stay", "reacts too slowly to stay"], "rev-vdW-DF2": ["reacts too slowly to stay", "reacts too slowly to stay", "reacts too slowly to stay"], "optB88-vdW": ["reacts too slowly to stay", "reacts too slowly to stay", "reacts too slowly to stay"], "HSE06-D3(BJ)": ["reacts too slowly to stay", "reacts too slowly to stay", "reacts too slowly to stay"], "ωB97M-V": ["reacts too slowly to stay", "reacts too slowly to stay", "reacts too slowly to stay"]}}, "log10_of_the_precursor's_uptake_on_W(110)_over_that_on_SiO₂": {"without the inhibitor": {"r²SCAN+rVV10": [0.1, 0.8, 1.8], "rev-vdW-DF2": [0.1, 0.9, 1.9], "optB88-vdW": [0.0, 0.0, 0.1], "spread": [0.1, 0.9, 1.8]}}, "at_250_C": {"the inhibitor": "By r²SCAN+rVV10, on W(110) the inhibitor stays unless it decomposes, and on SiO₂ it reacts too slowly to stay. On W(110) no rate is given for the layer's loss by heat.", "without the inhibitor": "By r²SCAN+rVV10, on W(110) the precursor binds by 3.1 eV and stays, and is assumed to be taken up at every collision, which is an upper limit, as any barrier on its way in is left out. On W(110) its bound state already has a bond far longer than in the gas, and so is partly reacted. On SiO₂ the precursor is taken up by reacting (O–H* + Hf(MeCp)₂Me(OMe) → O–Hf(MeCp)₂(OMe)* + CH₄), at about 10^3 s⁻¹. Its calculated uptake is within tenfold on the two by all 3 methods. It's over 1 s⁻¹ on both by all 3 methods."}}}